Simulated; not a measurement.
{"formula": "MnSe", "space_group": "P6_3mc", "property": "magnetic ordering temperature, exchange couplings and magnons", "method": {"name": "r²SCAN linear response, with a classical Monte Carlo", "program": "The DFT code and UppASD 6.0.2", "known_error": "On insulators it came within a fifth of the measured ordering temperature for 10 of 16 in our first test, but within a quarter for only 3 of 11 in a second, where it gave 0.5 to 5 times the measured one."}, "notes": ["These values belong to the calculated collinear order, which may well not be the real one, and another order would have others.", "The spins are turned slightly, with all the electrons free to relax, and the energy is mapped on E = −Σ J e·e over pairs of unit vectors, so a positive J favours parallel spins.", "The response is on a k-mesh of 108 points, with 92 empty bands and a smearing of 0.05 eV.", "The model leaves out anisotropy, which can hold a collinear order against a small gain.", "The Curie–Weiss temperature is much rougher than an ordering temperature, and can have the wrong sign where couplings compete.", "A coupling's neighbours are the number of such pairs that an atom of its first site has, on average.", "With the same couplings, quantum spins S would have mean-field and Curie–Weiss temperatures (S + 1)/S times as large as these classical ones.", "For Cr, Mn, Fe and Ni, r²SCAN's couplings are about 1.1 to 1.7 times too strong (judging by Alaei et al., arXiv:2504.15764). Classical spins order too low, which partly hides that in the temperature.", "The remaining notes are on the crystal's structure and ground state.", "r²SCAN can choose the wrong magnetic order, or give one to a crystal that really has none."], "caution": "Some of these results are doubtful; see the notes after them.", "structure": {"cell": {"a": 4.132, "c": 6.769}, "sites": [["Mn", "2b", "1/3", "2/3", 0], ["Se", "2b", "1/3", "2/3", 0.3745]], "relaxed_in": "r²SCAN", "starting_structure": "a measured one from the Crystallography Open Database"}, "values": {"neel_temperature_K": null, "mean_field_temperature_K": null, "curie_weiss_temperature_K": -652, "model_keeps_the_order": false, "magnon_bandwidth_meV": null, "mean_spins_with_what_they_induce_μB": {"Mn": 4.82}, "chief_couplings": [{"pair": "Mn–Mn", "distance_Å": 4.14, "neighbours": 12, "spins": "67% opposed", "J_meV": -14.1}, {"pair": "Mn–Mn", "distance_Å": 6.77, "neighbours": 2, "spins": "parallel", "J_meV": -0.6}, {"pair": "Mn–Mn", "distance_Å": 7.16, "neighbours": 10, "spins": "40% opposed", "J_meV": 0.21}, {"pair": "Mn–Mn", "distance_Å": 7.16, "neighbours": 8, "spins": "opposed", "J_meV": 0.1}]}, "measured": ["The measured magnetic order is antiferromagnetic, down to 2 K, by SQUID magnetometry, on a superlattice of 50 nm MnSe and 10 nm CdSe layers (Grzybowski et al., arXiv:2611.09509, 2026).", "The measured Néel temperature is 62 K, by SQUID magnetometry, on a superlattice of 50 nm MnSe and 10 nm CdSe layers (Grzybowski et al., arXiv:2611.09509, 2026).", "A real order can be non-collinear, or repeat over a longer distance than any of the few arrangements that are calculated.", "Measured on MnSe (α, Fm-3m): Curie-Weiss temperature -361 K (magnetic susceptibility)."], "ground_state": {"method": "r²SCAN", "program": "dft", "energy_above_hull_meV_per_atom": 0, "magnetic_order": "antiferromagnetic"}, "notes_on_the_results": {"notes": ["In this calculation it is an insulator.", "All of one atom's couplings add up to: Mn +57.6 meV. In such a sum each counts as positive where it favours this order. The model fades them out between 7 and 14 Å, and each sum is of the faded ones, though the chief couplings are given whole. Pairs that the crystal's symmetry relates have different couplings in this order, which no Heisenberg model would give. The order also strains the cell, so the pairs' lengths differ from those listed by up to 0.04 Å. The couplings are therefore averaged for all but the magnons, and then add up to: Mn +55.0 meV. In the model, parallel spins lie 112 meV per spin above this order, with the structure held.", "Cooled in UppASD, the model ends in a spiral or canted state, 1.3 meV per spin below this order. That gain is 4.6% of the cooled state's energy. In that state the Mn–Mn pairs at 4.14 Å that are opposed in this order have a mean cosine of −0.50, and the Mn–Mn pairs at 4.14 Å that are parallel in this order have a mean cosine of 0.00.", "In a classical Monte Carlo (UppASD) the cooled state orders at 72 K, against 222 K in mean field. Since that state isn't the collinear order that was calculated, neither of its temperatures is given as a value. Couplings from small turns may not hold so far from the calculated order, so they suggest only that turning some spins would lower it.", "The remaining notes are on the crystal's structure and ground state.", "In its magnetic order, a distortion strains the crystal by up to 0.5%, which is averaged out in the structure that is given.", "Without a U, the gap in r²SCAN of a compound with moments on an open d shell can be several times too narrow."]}, "run_times": {"this_property": ["r²SCAN single point (8 atoms, 72 k-points, spin-polarised, light settings): 16 s on 4 vCPUs (AMD EPYC).", "r²SCAN single point with exchange couplings (8 atoms, 108 k-points, spin-polarised): 1.9 min on 16 vCPUs (AMD EPYC).", "UppASD, classical Heisenberg Monte Carlo temperature scan with the model's ground state (4 spins and 452 couplings per cell, supercells of some thousands of spins): 54 s on 16 vCPUs (Intel Xeon).", "Together these used 46 vCPU-minutes."]}}